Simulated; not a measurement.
{"formula": "VAu8", "space_group": "I4/mmm", "property": "relaxed structure and formation energy", "method": {"name": "r²SCAN", "program": "dft", "known_error": "On magnetic metals in our tests, it missed measured formation enthalpies by 0.08 eV per atom and volumes by 2% on average. Its competing phases and elements may have used any of our builds. Put on one zero, their energies agreed within 0.13 meV per atom in nine of ten, but about one magnetic run in fifty ended in another state."}, "notes": ["A learned potential took the relaxation's first steps, and DFT finished it. No distortion of lower symmetry was looked for, except any that an order of spins or orbitals brings, so the crystal may be unstable against one.", "The values with spin–orbit coupling rest on a further run, with no atom moved and the spins started along c. All the others leave it out.", "The hull is built from a list of measured and predicted phases of these elements, in the same method. Most of those were relaxed by a learned potential and then loosely by DFT, which in a few left the potential's cell as it was.", "In our tests the cohesive energies of 22 transition metals missed by 0.4 eV per atom on average, and a compound carries its elements' errors in proportion.", "The states at the Fermi level are averaged over about 0.1 eV.", "A label such as Au1 counts that element's sites, in the structure's order.", "The formation energy is relative to bcc V and fcc Au.", "Our list of phases has no other structure of this formula, so none was compared.", "r²SCAN can give a metal moments that are too large, or that the real one lacks, and can choose the wrong order."], "caution": "Some of these results are doubtful; see the notes after them.", "structure": {"cell": {"a": 8.854, "c": 3.989}, "sites": [["V", "2a", 0, 0, 0], ["Au", "8h", 0.3377, 0.3377, 0], ["Au", "8i", 0.33, 0, 0]], "relaxed_in": "r²SCAN", "before_relaxation": {"source": "a calculated one, made by putting other elements into a structure from the Materials Project or the Crystallography Open Database and relaxing it with the learned potential PET-OMat", "space_group": "I4/mmm", "cell": {"a": 8.793, "c": 4.105}, "sites": [["V", "2a", 0, 0, 0], ["Au", "8h", 0.3382, 0.3382, 0], ["Au", "8i", 0.3287, 0, 0]]}}, "values": {"formation_energy_eV_per_atom": -0.019, "energy_above_hull_meV_per_atom": 40, "cohesive_energy_eV_per_atom": 3.58, "band_gap_eV": 0.0, "states_at_fermi_level_per_eV_per_atom": 0.5, "unenhanced_sommerfeld_coefficient_mJ_per_K2_per_mol_of_atoms": 1.19, "density_g_per_cm3": 17.28, "volume_Å3_per_atom": 17.37, "magnetic_order": "antiferromagnetic", "kind_of_order_is_decided_in_this_method": false, "net_moment_μB_per_formula_unit": 0.0, "formation_energy_with_spin_orbit_eV_per_atom": -0.025, "band_gap_with_spin_orbit_eV": 0.0, "states_at_fermi_level_with_spin_orbit_per_eV_per_atom": 0.53, "dimensions_of_bonding": 3, "is_polar": false, "nearest_neighbours_Å": {"V–Au": 2.85, "Au–Au": 2.87}, "neighbours": {"V": "12 Au (8 at 2.85 and 4 at 2.92 Å) [cuboctahedron]", "Au1": "2 V at 2.85 Å and 10 Au (6 at 2.87, 2 at 2.97 and 2 at 2.99 Å) [cuboctahedron]", "Au2": "11 Au at 2.87 to 3.01 Å and 1 V at 2.92 Å [cuboctahedron]"}, "shortest_distances_of_other_pairs_Å": {"V–V": 3.99}, "lowest_mixture_of_other_formulas": [{"formula": "Au", "share_of_atoms": 0.556}, {"formula": "VAu3", "space_group": "P4/mmm", "share_of_atoms": 0.444, "formation_energy_eV_per_atom": -0.134, "structure_is_from": "Alexandria"}], "energy_above_that_mixture_meV_per_atom": 40}, "notes_on_the_results": {"notes": ["The relaxed crystal is itself among the listed phases, one from OQMD.", "The magnetic order is undecided, since the lowest states are too close to rank with confidence."]}, "run_times": {"relaxation_and_ground_state": ["The learned potential PET-OMat, first guess at the structure, which DFT may not use (9 atoms): 11 s on 4 vCPUs (Intel Xeon).", "r²SCAN single point, 5 runs (9 atoms): from 8 s (320 k-points, light settings) to 30 s (648 k-points, spin-polarised) on 4 vCPUs, summing to 87 s.", "r²SCAN single point, 6 runs (18 atoms, spin-polarised): from 16 s (160 k-points, light settings) to 79 s (320 k-points) on 16 vCPUs (AMD EPYC), summing to 3.9 min.", "r²SCAN relaxation, 3 runs (spin-polarised): from 18 s (9 atoms, 320 k-points, 6 steps) to 50 s (18 atoms, 147 k-points, 5 steps) on 16 vCPUs (AMD EPYC), summing to 1.7 min.", "r²SCAN relaxation (9 atoms, 648 k-points, spin-polarised, 5 steps): 4 s on one H100 GPU.", "r²SCAN single point with band energies (18 atoms, 320 k-points, bands at 216 k-points, spin-polarised): 53 s on 16 vCPUs (AMD EPYC).", "r²SCAN single point with density of states (18 atoms, 75 k-points, 600-point k-mesh for the density of states, spin-polarised): 63 s on 16 vCPUs (AMD EPYC).", "r²SCAN+SOC single point with density of states (18 atoms, 75 k-points, 600-point k-mesh for the density of states): 3.7 min on 16 vCPUs (AMD EPYC).", "Together these used 3.1 vCPU-hours and 4 s of an H100."]}}